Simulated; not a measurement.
{"formula": "Y3Sc3CuTe2", "space_group": "P-62m", "property": "electric field gradients and quadrupole couplings", "method": {"name": "r²SCAN", "program": "dft", "known_error": "In our tests on 74 crystals, 83 quadrupole couplings of various elements lay typically 10% from the measured ones, and within 25% four times in five, though small ones can be far off."}, "notes": ["The gradients are for atoms at rest. Vzz is the tensor's principal value of largest size. A coupling is the size of eQVzz/h, for the isotope's tabulated quadrupole moment Q (Stone, IAEA, INDC(NDS)-0833, 2021).", "Spin–orbit coupling is left out, which can move the gradients at and beside Te. In our tests it moved some heavy elements' by next to nothing, and Bi's in Bi₂Se₃ by over half."], "caution": "Some of these results are doubtful; see the notes after them.", "structure": {"cell": {"a": 7.981, "c": 4.008}, "sites": [["Y", "3f", 0.3927, 0, 0], ["Sc", "3g", 0.7669, 0, 0.5], ["Cu", "1a", 0, 0, 0], ["Te", "2d", "1/3", "2/3", 0.5]], "relaxed_in": "r²SCAN", "starting_structure": "a calculated one from the Open Quantum Materials Database"}, "values": {"sites": {"Y": {"Vzz_1e21_V_per_m2": 5.34, "asymmetry": 0.93}, "Sc": {"Vzz_1e21_V_per_m2": -0.94, "asymmetry": 0.51, "isotope": "45Sc", "quadrupole_coupling_size_MHz": 4.99, "highest_NQR_line_MHz": 1.04}, "Cu": {"Vzz_1e21_V_per_m2": 2.89, "asymmetry": 0.0, "Vzz_axis": "along c", "isotope": "63Cu", "quadrupole_coupling_size_MHz": 15.4, "highest_NQR_line_MHz": 7.68}, "Te": {"Vzz_1e21_V_per_m2": -9.11, "asymmetry": 0.0}}}, "ground_state": {"method": "r²SCAN", "program": "dft", "energy_above_hull_meV_per_atom": 12, "magnetic_order": "none"}, "notes_on_the_results": {"notes": ["At Cu, a coarser mesh of k-points changes the gradient by 8%.", "By Löwdin's projections, Cu's d orbitals hold 9.64 electrons, and dxy + dx²−y² − (dxz + dyz)/2 − dz² is +0.05, with z along the axis of Vzz. These counts move charge from anions to cations, so they compare only between sites with like neighbours, and to about 0.03 electron. A positive imbalance makes Vzz more positive, but uneven p orbitals, which aren't counted, often outweigh it.", "At Y, Sc and Te, a coarser mesh of k-points may change the gradient by up to a quarter, or by 0.04 × 10²¹ V/m² where it is small.", "Where the asymmetry is near 1, Vzz's sign and axis say little."]}, "run_times": {"this_property": ["r²SCAN single point with electric field gradients (9 atoms, 2,420 k-points): 26 s on 16 vCPUs (AMD EPYC).", "r²SCAN single point with electric field gradients (9 atoms, 1,024 k-points): 53 s on 4 vCPUs (AMD EPYC).", "r²SCAN single point (9 atoms, 637 k-points): 39 s on 4 vCPUs (AMD EPYC).", "Together these used 13 vCPU-minutes."]}}